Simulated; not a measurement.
{"formula": "Cr2IrC", "space_group": "P6_3/mmc", "property": "a calculation that gave no result", "of": {"calculation": "magnetocrystalline anisotropy", "settings": {"functional": "r2SCAN", "self-consistent": false}}, "method": {"name": "magnetocrystalline anisotropy, for the crystal as relaxed in r²SCAN", "program": "dft"}, "notes": ["The remaining notes are on the crystal's structure and ground state.", "r²SCAN puts the magnetic metals Cr, Fe and Co too low in energy beside many of their compounds, so one that has been made can seem unstable, most of all where that element is among its competing phases.", "r²SCAN can give a metal moments that are too large, or that the real one lacks, and can choose the wrong order."], "caution": "The crystal's structure or ground state is in some doubt; see the notes after the results.", "structure": {"cell": {"a": 2.791, "c": 13.106}, "sites": [["Cr", "4f", "1/3", "2/3", 0.588], ["Ir", "2c", "1/3", "2/3", 0.25], ["C", "2a", 0, 0, 0]], "relaxed_in": "r²SCAN", "starting_structure": "a calculated one, made by putting other elements into a structure from the Materials Project or the Crystallography Open Database and relaxing it with the learned potential PET-OMat"}, "ground_state": {"method": "r²SCAN", "program": "dft", "energy_above_hull_meV_per_atom": 63, "magnetic_order": "antiferromagnetic"}, "notes_on_the_results": {"notes": ["The anisotropy is not settled, since the spins' response to spin–orbit coupling comes out unstable. An unstable response may be the method's fault, or the calculated collinear order may be no minimum.", "The remaining notes are on the crystal's structure and ground state.", "In its magnetic order, a distortion shifts atoms by up to 0.04 Å, which is averaged out in the structure that is given."]}, "run_times": {"this_calculation": ["r²SCAN single point with force-theorem magnetic anisotropy, stopped by an error, 3 runs (16 atoms, 294 k-points, spin-polarised): 50 s to 1.7 min each on 16 vCPUs (AMD EPYC), summing to 3.4 min."]}}